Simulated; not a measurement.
{"formula": "Y2Pd2In", "space_group": "P4/mbm", "property": "plasma frequency and Fermi velocity", "method": {"name": "r²SCAN", "program": "The DFT code and BoltzTraP2 26.3.1", "known_error": "In our tests on 28 metals, its plasma frequencies missed the measured ones by 13% in the median and were mostly too high, most of all in the magnets Fe and FeSn, at 1.7 and 2.6 times the measured."}, "notes": ["BoltzTraP2 interpolated the bands from 616 irreducible k-points. The sums over the Fermi surface are at 300 K, without spin–orbit coupling. The plasma frequency is Drude's, unscreened. All electrons are taken to have one mean free path λ, which isn't calculated. Correlations that make electrons heavier are left out."], "caution": "The crystal's structure or ground state is in some doubt; see the notes after the results.", "structure": {"cell": {"a": 7.709, "c": 3.701}, "sites": [["Y", "4g", 0.1746, 0.6746, 0], ["Pd", "4h", 0.3726, 0.8726, 0.5], ["In", "2b", 0, 0, 0.5]], "relaxed_in": "r²SCAN", "starting_structure": "a calculated one from the Materials Project"}, "values": {"plasma_frequency_eV": 3.58, "rms_fermi_velocity_1e5_m_per_s": 4.52, "resistivity_times_mean_free_path_1e-16_ohm_m2": 19.5, "lowest_plasma_frequency_eV": 3.15, "highest_plasma_frequency_eV": 4.3, "resistivity_times_mean_free_path_along_best_axis_1e-16_ohm_m2": 14.8, "resistivity_times_mean_free_path_along_worst_axis_1e-16_ohm_m2": 23.1}, "ground_state": {"method": "r²SCAN", "program": "dft", "energy_above_hull_meV_per_atom": 0, "magnetic_order": "none"}, "notes_on_the_results": {"notes": ["The plasma frequency is 3.15 eV in the ab plane and 4.30 along c, with a root mean square of 3.58.", "The resistivity times λ is 23.1 × 10⁻¹⁶ Ω m² in the ab plane and 14.8 along c, with a harmonic mean of 19.5.", "The remaining notes are on the crystal's structure and ground state.", "Learned potentials relaxed some other structures of this formula and put them higher, and DFT didn't calculate them, so one may still be lower."]}, "run_times": {"this_property": ["r²SCAN single point with band energies (10 atoms, 275 k-points, bands at 48 k-points): 18 s on 4 vCPUs (Intel Xeon).", "r²SCAN single point with band energies, 6 runs (10 atoms, 275 k-points): from 8 s (bands at 106 k-points) to 18 s (bands at 616 k-points) on 16 vCPUs (AMD EPYC), summing to 76 s.", "BoltzTraP2, band interpolation and Boltzmann transport, 4 runs (10 atoms, 8 bands): from 6 s (48 irreducible k-points) to 9 s (616 irreducible k-points) on 4 vCPUs (AMD EPYC), summing to 29 s.", "Together these used 23 vCPU-minutes."]}}